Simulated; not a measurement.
{"formula": "ScSb", "space_group": "Fm-3m", "property": "orbital make-up of the electronic states", "method": {"name": "r²SCAN+rVV10, with Löwdin's projections of the states", "program": "our DFT code", "known_error": "In our tests on 61 crystals, our DFT code and VASP agreed within 0.05 eV on a centre and 1 point on a share nine times in ten, but another choice of orbitals often changes a share by 10 to 60% of itself, and typically moves a centre by 0.1 eV, or by 0.3 for an early metal's d and 0.7 for a metal's p."}, "notes": ["Our DFT code projects the states on free atoms' orbitals, made orthogonal by Löwdin's method, and our own script averages over energy, so counts and shares are approximate.", "A shell's centre is the mean energy of the middle 80% of its filled states, over all its element's atoms, and its marks are the means around their 10% and 90% points. Its count includes its share of the bonds, so a formally empty shell has one too.", "Energies are from the Fermi level, and states are counted down to −17 eV. A shell may have gaps between its marks, so its centre is a mean and needn't be a level. Weight in a distant band can pull a mark far out, and the centre too.", "Densities of states are of both spins, and are converged to about 5%, except beside narrow peaks and in dips. Those at the Fermi level are averaged over about 0.1 eV, so beside a steep edge they take in its tail.", "The rest of the states lies in shells that aren't named, such as most elements' outer s, or in no orbital, as between the atoms. Most metals' empty p shells aren't projected on, so their neighbours' counts and shares take in part of that weight.", "The d shell of Sc is wide enough to take in part of the neighbours' states, so its weight in the filled states and at the Fermi level can be too high.", "These states are calculated without spin–orbit coupling, which would split Sb 5p."], "values": {"filled_shells": {"Sc 3d": {"electrons_per_atom": 1.8, "centre_eV": -2.21, "lower_mark_eV": null, "upper_mark_eV": -1.0}, "Sb 5s": {"electrons_per_atom": 1.6, "centre_eV": -9.36, "lower_mark_eV": -10.1, "upper_mark_eV": -8.1}, "Sb 5p": {"electrons_per_atom": 4.0, "centre_eV": -2.53, "lower_mark_eV": -4.1, "upper_mark_eV": -1.2}}, "states_at_the_fermi_level_per_eV_per_atom": 0.15, "mean_states_per_eV_per_atom_in_ranges_from_the_fermi_level": {"−1.5 to 0 eV": 0.36, "−0.3 to 0 eV": 0.13, "0 to 0.3 eV": 0.16, "0 to 1.5 eV": 0.51}, "shares_at_the_fermi_level_percent": {"Sc 3d": 67, "Sb 5p": 28, "the rest": 5}, "states_at_the_fermi_level_per_eV_per_atom_of_its_element": {"Sc 3d": 0.2, "Sb 5s": 0.001, "Sb 5p": 0.083}}, "structure": {"cell": {"a": 5.86}, "sites": [["Sc", "4a", 0, 0, 0], ["Sb", "4b", 0.5, 0.5, 0.5]], "relaxed_in": "r²SCAN+rVV10", "starting_structure": "a measured one from the Crystallography Open Database"}, "ground_state": {"method": "r²SCAN+rVV10", "program": "our DFT code", "energy_above_hull_meV_per_atom": 0, "magnetic_order": "none"}, "notes_on_the_results": {"notes": ["Part of Sc 3d lies far down, among the s bands, which pull its lower mark down to −6.3 eV, so that isn't given as a value.", "Within 1.5 eV of the Fermi level the density of states, per eV and atom and averaged over about 0.1 eV, is highest (1.22) at the upper end of that range. Within 1.5 eV of the Fermi level it is lowest (0.13) at −0.25 eV."]}, "run_times": {"this_property": ["Our DFT code, r²SCAN+rVV10 single point with density of states (2 atoms, 11×11×11 k-mesh, 19×19×19 k-mesh for the density of states): 5 s on 4 vCPUs (AMD EPYC)."]}}